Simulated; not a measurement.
{"formula": "AlICl6", "space_group": "P2_1", "property": "point defect", "of": {"defect": "Cl vacancy", "site": ["Cl", "2a", 0.1998, 0.04, 0.315]}, "method": {"name": "HSE06 supercell at one k-point, with the atoms held where r²SCAN+rVV10 left them after a search in PBEsol, and corrected for its size", "program": "VASP 6.6.1, with our DFT code for the band gap and the permittivities, and pydefect 0.10.1 for the correction", "known_error": "Seven anion vacancies' levels were 0.5 eV from measured ones on average."}, "notes": ["The remaining notes are on the crystal's structure and ground state.", "The gap of a halide in r²SCAN+rVV10 is typically 25 to 35% too narrow, by our tests.", "With spin–orbit coupling a gap in r²SCAN+rVV10 is usually too narrow, so it needn't be nearer the real one than the gap without."], "caution": "Some of these results are doubtful; see the notes after them.", "values": {"host_band_gap_eV": 3.42, "stable_charges": [1, -1], "further_charges_may_be_stable": true, "transition_levels": [{"charges": "+1/-1", "above_valence_band_eV": 1.27, "below_conduction_band_eV": 2.15}]}, "structure": {"cell": {"a": 6.052, "b": 10.849, "c": 6.981, "beta": 97.88}, "sites": [["Al", "2a", 0.0867, 0, 0.0215], ["I", "2a", 0.4856, 0.3422, 0.3062], ["Cl", "2a", 0.1888, 0.1272, 0.8224], ["Cl", "2a", 0.1932, 0.8138, 0.9521], ["Cl", "2a", 0.1998, 0.04, 0.315], ["Cl", "2a", 0.2005, 0.3868, 0.4915], ["Cl", "2a", 0.2778, 0.4924, 0.0007], ["Cl", "2a", 0.3053, 0.714, 0.4681]], "relaxed_in": "r²SCAN+rVV10", "starting_structure": "a measured one from the Crystallography Open Database"}, "ground_state": {"method": "r²SCAN+rVV10", "program": "our DFT code", "energy_above_hull_meV_per_atom": 9, "magnetic_order": "none"}, "notes_on_the_results": {"notes": ["Charges from +1 to −1 were calculated, in a supercell of 48 atoms whose images lie 9.8 Å apart. There, at one k-point, VASP relaxed nine defect structures with PBEsol, and then, with r²SCAN+rVV10, the best at each charge that the defect held. A relaxation stops, often at its first step in the second functional, once it is predicted to gain under 4 meV more in the first or 8 meV in the second, and that gain is counted. One that runs out of steps may have up to 50 meV left. The size correction (after Kumagai and Oba) uses a static permittivity of 4.1 to 7.1 by axis. Of two sites it is on the one that is lowest at a charge of +1, by 0.54 eV in PBEsol. Its other charges were started only there, and on another site its levels may differ. Of the six sites that Cl has, only three were calculated.", "VASP then ran HSE06 on three of the defect's structures and on the perfect cell, with the atoms held. Those are the states that were stable in r²SCAN or might become so, and the hybrid hasn't tested any other charge. The valence-band top is the perfect cell's highest level, moved by r²SCAN's step from its k-point to the true top, and the gap of 3.4 eV is HSE06's by our DFT code. These values leave out spin–orbit coupling, which narrows the ground state's gap by 0.12 eV.", "As the Fermi level rises through the gap, the defect's charge goes from +1 to −1. (+1/−1) lies 1.27 eV above the valence-band top and 2.15 eV below the conduction-band bottom. It takes more than one electron at once, but there the charge 0 lies 0.05 eV higher, so near that a negative U isn't shown.", "Counting from the valence-band top, the study from r²SCAN+rVV10's energies, in the same gap, has (+1/0) at 1.25 eV; (0/−1) at 1.26 eV.", "At a charge of +1, one Al atom nearby moves 1.3 Å away from the site, and then has 4 Cl at 2.07 to 2.27 Å. At a charge of −1, one Cl atom nearby moves 3.2 Å, into the empty site (so that the vacancy is then on that atom's site), and then has 1 Al at 2.12 Å.", "At a charge of −1 at least one starting structure didn't settle, or rearranged the whole cell, and is left out. It didn't settle on every site, so a lower one may have been missed.", "At a charge of −1 the vacancy has moved from the site that is named to a neighbouring one, which may be of another kind. Only the nearest neighbours are listed, so longer bonds may be left out.", "HSE06 often makes so wide a gap too narrow, by a few tenths of an eV or, in the widest, by over 2 eV, so levels may lie further from one edge or both than is given, and one just inside the true gap may be missed."]}, "run_times": {"this_property": ["Our DFT code, r²SCAN single point (16 atoms, 24 k-points): 13 s on 4 vCPUs (Intel Xeon).", "Our DFT code, r²SCAN single point (16 atoms, 90 k-points): 26 s on 16 vCPUs (Intel Xeon).", "Our DFT code, r²SCAN single point with band energies (16 atoms, 24 k-points, bands at 79 k-points): 21 s on 16 vCPUs (Intel Xeon).", "Our DFT code, r²SCAN single point with band energies, 2 runs (16 atoms): 25 s (48 k-points, bands at 4 k-points) and 28 s (24 k-points, bands at 15 k-points) on 4 vCPUs (Intel Xeon).", "Our DFT code, HSE06 single point with band energies (16 atoms, 24 k-points, bands at 3 k-points): 2.2 min on 16 vCPUs (Intel Xeon).", "Our DFT code, r²SCAN DFPT Γ-point phonons, permittivity and Born charges with their ground state (16 atoms, 40 k-points, 192-point k-mesh for the field's response in a reduced basis): 22 min on 16 vCPUs (Intel Xeon).", "pydefect, finite-size charge corrections, 10 runs: 2 to 3 s each on 4 vCPUs, summing to 24 s.", "Its runs, timed or not, include those on the perfect crystal, and the semilocal search for the defect's structures."]}}